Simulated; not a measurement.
{"formula": "PdVS2", "space_group": "Ibam", "property": "magnetic ground state among collinear orders", "method": {"name": "r²SCAN+rVV10", "program": "dft", "known_error": "On metals of V to Ni other than oxides and halides in our tests, it told rightly whether a magnet has a net moment or is an antiferromagnet in 82 of 96, made strong magnets' net moments 14% too large on average, and gave moments to 13 of 22 that have no magnetic order. Its competing phases and elements may have used any of our builds. Put on one zero, their energies agreed within 0.13 meV per atom in nine of ten, but about one magnetic run in fifty ended in another state."}, "notes": ["The moments are spins alone, and a site's is that within a sphere whose radius is about 0.4 of its atom's shortest bond.", "Plain r²SCAN's moments in the antiferromagnetic metals that we tested were about right where the measured ones are large, but 1 to 2 μB too high where those are about 2 μB or less. Plain r²SCAN also gives moments, small or large, to many metals that have no magnetic order."], "caution": "Some of these results are doubtful; see the notes after them.", "structure": {"cell": {"a": 5.598, "b": 9.726, "c": 5.651}, "sites": [["Pd", "4a", 0, 0, 0.25], ["V", "4b", 0.5, 0, 0.25], ["S", "8j", 0.2143, 0.3706, 0]], "relaxed_in": "r²SCAN+rVV10", "starting_structure": "a calculated one from the Alexandria database"}, "values": {"magnetic_order": "antiferromagnetic", "kind_of_order_is_decided_in_this_method": true, "net_moment_μB_per_formula_unit": 0.0, "site_moments_μB": {"Pd": [0.14, -0.14], "V": [1.03, -1.03], "S": [0.07, -0.07]}, "list_of_orders": [{"order": "the ground state's order (spins opposed in none of the V–V pairs at 2.82 Å, none at 5.59 Å and 2/3 at 5.65 Å)", "energy_meV_per_magnetic_atom": -6.7}, {"order": "spins opposed in none of the V–V pairs at 2.82 Å, none at 5.59 Å and 1/3 at 5.65 Å", "energy_meV_per_magnetic_atom": -3.4}, {"order": "parallel spins", "energy_meV_per_magnetic_atom": 0}, {"order": "spins opposed in none of the V–V pairs at 2.82 Å, all at 5.59 Å and 1/3 at 5.65 Å", "energy_meV_per_magnetic_atom": 17.1}, {"order": "spins opposed in all of the V–V pairs at 2.82 Å, all at 5.59 Å and 1/3 at 5.65 Å (0.4 μB on V)", "energy_meV_per_magnetic_atom": 145}]}, "ground_state": {"method": "r²SCAN+rVV10", "program": "dft", "energy_above_hull_meV_per_atom": 156}, "notes_on_the_results": {"notes": ["By their coarse meshes of k-points, the list's energies can be several meV off.", "Another structure of this formula, one from OQMD in space group P6_3/mmc, lies 68 meV per atom below the crystal.", "Spins are parallel out to 2.83 Å, and opposed in 2/3 of the V–V pairs at 5.61 Å and in none at 5.65 Å. The spins form alternating (010) layers, 4.9 Å apart.", "This is the lowest state found from 16 collinear starts. The list's distances and energies, per V, are from rougher runs with fewer k-points, on the structure relaxed from parallel spins. With the two compared states relaxed and with the full k-points, this state lies 6.9 meV per V below parallel spins. The list leaves out further states, from +117 up.", "The ground state's bands, in r²SCAN+rVV10, touch or overlap only slightly, and that functional can close a real gap."]}}